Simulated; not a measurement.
{"formula": "Y3Pt2", "space_group": "P4/mbm", "property": "optical response and colour of a metal", "method": {"name": "r²SCAN", "program": "dft", "known_error": "In our tests on 21 metals, its reflectance near 633 nm missed the measured one by 4 percentage points in the median, but by 19 to 28 in copper, TiN and AuAl₂, and in an earlier test by 38 in VN."}, "notes": ["The spectrum is that of independent particles, without local fields or spin–orbit coupling. The free electrons' damping isn't calculated, but taken as 0.1 eV. The transitions between bands are smeared by 0.1 eV, and their lifetimes, which would smooth peaks and dips, are left out.", "A reflectance is a flat surface's at normal incidence, and the colour is that of its mirror reflection in daylight. They and ε are means over polarisations. The film is free-standing and has that mean ε, and the sunlight is AM1.5G. The sphere is far smaller than the wavelength, and a value for a range is a mean over photon energy.", "The lowest plasmon is taken as the first energy at which ε₁ rises through zero with an ε₂ under 2, or under 5 if that zero is sharp. The strongest peak of energy loss can lie far higher. Over 8 eV ε₁ often grazes zero, so the plasmon can be many eV wide, and another zero could have counted. Its energy hasn't been tested against measurement."], "values": {"unscreened_plasma_energy_of_free_electrons_eV": 2.34, "least_unscreened_plasma_energy_over_polarisations_eV": 2.1, "polarisation_of_plasmon_and_onset": "along c", "lowest_plasmon_eV": 11.53, "interband_onset_eV": null, "reflectance_percent": {"450 nm": 44, "550 nm": 54, "633 nm": 58, "650 nm": 59}, "permittivity_at_633_nm": {"ε1": -5.7, "ε2": 15}, "interband_ε2": {"0.5 eV": 78, "0.75 eV": 68, "1 eV": 47, "1.25 eV": 27, "1.5 eV": 27, "2 eV": 15, "3 eV": 8.9, "5 eV": 7.5}, "plasmonic_quality_−ε1/ε2_at_633_nm": 0.38, "colour_CIELAB": {"L*": 78, "a*": 1, "b*": 9, "C*": 9}, "sunlight_absorbed_by_an_opaque_piece_percent": 41, "daylight_through_a_10_nm_film_percent": 33, "width_of_hyperbolic_range_eV": 0.0, "absorption_of_a_small_sphere_in_water_um2_per_um3": {"400 to 700 nm": 22, "700 to 1350 nm": 5.0}, "mean_interband_ε2_from_800_to_2500_nm": 48}, "structure": {"cell": {"a": 7.678, "c": 4.029}, "sites": [["Y", "2a", 0, 0, 0], ["Y", "4h", 0.1602, 0.6602, 0.5], ["Pt", "4g", 0.3609, 0.8609, 0]], "relaxed_in": "r²SCAN", "starting_structure": "a calculated one from the Open Quantum Materials Database"}, "ground_state": {"method": "r²SCAN", "program": "dft", "energy_above_hull_meV_per_atom": 31, "magnetic_order": "none"}, "notes_on_the_results": {"notes": ["The free electrons' plasma energy is 2.34 eV (2.1 across c and 2.8 along c). The plasmon is given for light polarised along c, where the crystal conducts best. That polarisation's ε₁ first rises through zero at 0.31 eV, but with an ε₂ of 116 that is too damped to count as a plasmon. The lowest zero that is sharp, or has little loss, is the plasmon at 11.53 eV.", "Up to 8 eV, the mean ε₂ of the transitions between bands has a local peak of 11 at 3.9 eV. For light polarised along c, the ε₂ of the transitions between bands is already over 1 at 0.3 eV, the lowest energy that is looked at, so no onset is given. A clear window, in which it stays under 1 just above the plasmon, is looked for only where the plasmon lies under 5 eV.", "At 633 nm, by axis, ε is −3.0 + 15i across c and −11 + 15i along c. Depending on the polarisation, it reflects 54% across c and 67% along c, a contrast of 13 points.", "The absorption of a small sphere of it in water has no strong, clear peak between 0.5 and 5 eV, but rises to 69 μm² per μm³ by 5 eV. The sphere's plasmon needs ε₁ near −3.5 and a small ε₂.", "From 7.14 eV to 7.56 eV, ε₁ is negative for one polarisation and positive for another, and that is the widest of several such stretches. But to count as hyperbolic it has to be larger in size than ε₂ in both, and no such range is 0.05 eV wide. Within that stretch it comes nearest at 7.44 eV, where ε is −0.65 + 4.5i across c and 0.27 + 3.9i along c.", "The remaining notes are on the crystal's structure and ground state.", "Another structure of this formula, one built by analogy with a form of Y₃Pd₂, in space group R-3, lies 21 meV per atom below the crystal."]}, "run_times": {"this_property": ["r²SCAN single point with independent-particle optics (10 atoms, 252 k-points, 63-point k-mesh for the optics, 188 bands, k·p interpolation between the k-points): 3.7 min on 4 vCPUs (Intel Xeon)."]}}